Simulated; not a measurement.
{"formula": "AlNbO4", "space_group": "C2/m", "property": "elastic stiffness", "method": {"name": "r²SCAN, from the stresses under strains of about 1% with the atoms relaxed, at 0 K", "program": "dft", "known_error": "In our tests of r²SCAN on semiconductors and insulators without moments, the bulk modulus was typically 6% from the measured one (167 crystals), and the shear modulus 4%, mostly too high (57)."}, "notes": ["The constants are the independent ones, in Voigt's notation, with x along a and y in the plane of a and b.", "The first three moduli are a polycrystal's, as Hill's means of Reuss's and Voigt's bounds, and they give the sound speeds and the Debye temperature. The hydrostatic bulk modulus is a single crystal's, in the limit of zero pressure. The minimum conductivity is Cahill's estimate of what vibrations alone would carry in the same solid fully disordered, at high temperature, and isn't the crystal's.", "An elastically stable crystal can still have unstable vibrations.", "The remaining notes are on the crystal's structure and ground state.", "In a wide-gap oxide of Ti, V, Nb, Ta, Mo or W, the gap in r²SCAN is typically 0 to 15% below the measured edge of absorption, by our tests."], "values": {"bulk_modulus_GPa": 193, "shear_modulus_GPa": 82.4, "young_modulus_GPa": 216, "poisson_ratio": 0.31, "elastically_stable": true, "elastic_constants_GPa": {"C11": 305, "C12": 138, "C13": 122, "C22": 355, "C23": 96.4, "C33": 363, "C44": 69.2, "C55": 73.9, "C66": 64.0, "C15": -3.1, "C25": -13.7, "C35": 3.1, "C46": -11.0}, "density_g_per_cm3": 4.33, "hydrostatic_bulk_modulus_GPa": 192, "bulk_modulus_bounds_GPa": [192, 193], "shear_modulus_bounds_GPa": [79.0, 85.8], "universal_anisotropy_index": 0.44, "bulk_over_shear_modulus": 2.34, "young_moduli_along_x_y_z_GPa": [230, 284, 308], "linear_compressibilities_along_x_y_z_per_TPa": [1.86, 1.65, 1.69], "longitudinal_sound_speed_km_per_s": 8.36, "transverse_sound_speed_km_per_s": 4.36, "mean_sound_speed_km_per_s": 4.88, "debye_temperature_K": 639, "minimum_lattice_thermal_conductivity_W_per_m_K": 1.8}, "structure": {"cell": {"a": 12.135, "b": 3.766, "c": 6.482, "beta": 107.76}, "sites": [["Al", "4i", 0.2021, 0, 0.3235], ["Nb", "4i", 0.1047, 0, 0.7369], ["O", "4i", 0.0572, 0, 0.3624], ["O", "4i", 0.1409, 0, 0.0265], ["O", "4i", 0.2631, 0, 0.6417], ["O", "4i", 0.3576, 0, 0.2965]], "relaxed_in": "r²SCAN", "starting_structure": "a calculated one from the Materials Project"}, "ground_state": {"method": "r²SCAN", "program": "dft", "energy_above_hull_meV_per_atom": 0, "magnetic_order": "none"}, "run_times": {"this_property": ["r²SCAN relaxation in a fixed cell for the elastic constants, 6 runs (12 atoms, 128 k-points): from 30 s to 2.5 min (both of those: 7 steps) on 4 vCPUs, summing to 7.0 min.", "r²SCAN relaxation in a fixed cell for the elastic constants, 2 runs (12 atoms, 128 k-points): 23 s (6 steps) and 1.9 min (7 steps) on 16 vCPUs (Intel Xeon).", "r²SCAN relaxation in a fixed cell for the elastic constants (12 atoms, 128 k-points, 1 step): 3 s on one H100 GPU.", "Together these used 64 vCPU-minutes and 3 s of an H100."]}}